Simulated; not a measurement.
{"material": "amorphous Mg₀.₉Hf₀.₁O₁.₁ on monolayer WSe₂", "family": "amorphous insulators on monolayer channels", "design": {"channel": "WSe2", "host": "Mg", "guest": "Hf", "share": 0.1, "nitrogen": 0}, "what": "one periodic stack of amorphous Mg₀.₉Hf₀.₁O₁.₁ and monolayer WSe₂, with two interfaces", "formula": "Hf7Mg64W12H8O82Se24", "method": "A stack is periodic, with one perfect trigonal prismatic sheet of 12 formula units between the two faces of a film of the insulator. The film was melted and quenched alone by the learned potential PET-MAD, with every mass set to 25 u, and four hydrogens on each face, which extra anions balance (two H₂O in an oxide). Restraints kept it within 21 Å, the anions apart, and each hydrogen on an anion near its face. That potential, with D3's dispersion, laid the sheet on the film and set the stack's height. Then r²SCAN+rVV10 relaxed its atoms for up to about eight steps at Γ, and r²SCAN at one other k-point lined up the sheet and the film's middle by the potentials at their atoms. The insulator's edges are medians over 6 cells of the glass alone, which PET-MAD quenched and r²SCAN relaxed. They are from PBE0 with 1/ε∞ of exact exchange, in one snapshot of PET-MAD's zero-point and 300 K vibrations. The sheet is cut from the 2H crystal, as r²SCAN+rVV10 relaxes that. Its edges are the free sheet's in HSE06, each moved as spin–orbit coupling moves r²SCAN's. The code is our DFT code, but for the crystal, the spin–orbit shifts and the glass's ε∞, which are VASP's.", "check_against_measurements": {"summary": "This method failed its check, against 20 barriers for holes by photoemission on MoS₂ and WS₂ of one or more layers. A change of insulator was 1.31 eV off (root mean square), where 0.5 was allowed and predicting no change gives 1.28. The values were 1.0 eV off, and the worst, one each of TiO₂ and ZnO, 2.5 eV. Three changes of channel on silica were 0.95 eV off, against 0.57. Six conduction edges by internal photoemission were from 0.4 eV too low to 1.4 eV too high. These figures are from before hydrogen was tethered to the anions in the melt. The channel's gap, which the barrier for electrons subtracts, is unchecked, as are the density, the permittivity and the bonds.", "properties": {}}, "caveats": ["The barriers rest on the dipoles of the film's faces, which the potential and the assumed amount of hydrogen set, and the standard errors leave that out. The potential feels no long-range field, and nothing keeps a film unpolarised. So a stack's barriers are for the film's middle, between faces whose own can differ by 2 eV. An insulator that is grown on a sheet may meet it quite differently, and its screening of the sheet's gap isn't included.", "A stack has a gap if r²SCAN gives it over 0.3 eV at its one k-point. The others are averaged in, and the mean is unsound if they are the majority.", "By our own rule, a cell is partly crystallised if its cations' strongest Bragg peak is over half a perfect crystal's. Glassy ones have 0.15 to 0.4 of it, and some lie between.", "The hybrid's gaps of these glasses can miss those of real films by about 2 eV either way. Silica's is 9.9 eV against a measured 8.9 (Afanas'ev and Stesmans, 2000).", "The quick quench leaves defects in some films, such as molecules of water, or silicon with under four anions."], "this_stack": {"electron_barrier_ev": 2.672, "hole_barrier_ev": 1.417, "r2scan_gap_at_one_k_point_ev": 1.2}, "mean_of_all_stacks": {"electron_barrier_ev": 2.416, "hole_barrier_ev": 1.674, "percent_with_a_gap": 100.0}, "partly_crystallised": false, "strongest_bragg_peak_of_the_cations": 0.15, "closest_pair_across_without_hydrogen": {"atoms": "Se–Mg", "angstrom": 2.74}, "hydrogens_on_no_anion": 0, "oxygens_with_two_or_more_hydrogens": 0, "quench_ps": 15.6, "structure_from_learned_potential": {"lattice_angstrom": [[11.424, 0.0, 0.0], [-5.712, 9.894, 0.0], [0.0, 0.0, 25.927]], "sites_fractional": [["W", 0.1782, 0.6598, 0.056], ["Se", 0.8453, 0.3262, 0.9928], ["Se", 0.8455, 0.3273, 0.122], ["W", 0.3454, 0.9949, 0.0565], ["Se", 0.0113, 0.6599, 0.9923], ["Se", 0.0134, 0.6602, 0.1201], ["W", 0.1797, 0.1607, 0.0575], ["Se", 0.8457, 0.8282, 0.9929], ["Se", 0.845, 0.8265, 0.1209], ["W", 0.3479, 0.493, 0.0565], ["Se", 0.0133, 0.1604, 0.9937], ["Se", 0.0127, 0.1603, 0.122], ["W", 0.5133, 0.8266, 0.0567], ["Se", 0.1782, 0.491, 0.9929], ["Se", 0.1802, 0.4933, 0.119], ["W", 0.5118, 0.3265, 0.0571], ["Se", 0.1786, 0.9945, 0.9927], ["Se", 0.179, 0.9932, 0.1212], ["W", 0.679, 0.66, 0.0566], ["Se", 0.3456, 0.3257, 0.9923], ["Se", 0.3463, 0.3274, 0.1216], ["W", 0.8463, 0.9947, 0.0578], ["Se", 0.5132, 0.6599, 0.9924], ["Se", 0.5134, 0.6603, 0.1205], ["W", 0.6792, 0.1616, 0.0577], ["Se", 0.346, 0.8274, 0.9925], ["Se", 0.3447, 0.826, 0.1189], ["W", 0.8458, 0.4928, 0.0569], ["Se", 0.5132, 0.1609, 0.9929], ["Se", 0.511, 0.1596, 0.1214], ["W", 0.0126, 0.8275, 0.0567], ["Se", 0.679, 0.4928, 0.9928], ["Se", 0.6792, 0.4936, 0.1207], ["W", 0.0103, 0.3252, 0.0574], ["Se", 0.6815, 0.9964, 0.9942], ["Se", 0.6777, 0.9933, 0.1215], ["Mg", 0.03, 0.3075, 0.296], ["O", 0.4837, 0.5513, 0.5116], ["O", 0.5046, 0.3369, 0.4491], ["O", 0.8304, 0.1822, 0.2715], ["O", 0.3647, 0.823, 0.7882], ["Mg", 0.056, 0.2351, 0.5027], ["O", 0.7014, 0.6951, 0.4275], ["O", 0.8061, 0.3855, 0.5964], ["Mg", 0.9212, 0.5258, 0.2547], ["O", 0.3091, 0.3883, 0.6035], ["O", 0.9784, 0.2533, 0.4397], ["O", 0.4358, 0.121, 0.7812], ["Mg", 0.7956, 0.2098, 0.5888], ["Mg", 0.3958, 0.7393, 0.848], ["O", 0.2288, 0.3461, 0.2734], ["O", 0.0893, 0.0002, 0.782], ["Mg", 0.7996, 0.9096, 0.752], ["O", 0.1376, 0.8338, 0.8393], ["O", 0.0219, 0.9869, 0.4177], ["O", 0.2924, 0.1873, 0.3729], ["Mg", 0.6072, 0.6302, 0.788], ["Mg", 0.151, 0.1896, 0.7673], ["O", 0.2092, 0.6403, 0.4541], ["O", 0.1754, 0.8543, 0.7276], ["Mg", 0.9488, 0.1268, 0.671], ["O", 0.494, 0.1761, 0.3004], ["O", 0.1607, 0.3016, 0.8229], ["Mg", 0.4697, 0.1346, 0.6127], ["O", 0.9332, 0.6392, 0.7799], ["O", 0.133, 0.5256, 0.6086], ["Mg", 0.7982, 0.0037, 0.3042], ["Mg", 0.513, 0.01, 0.7706], ["O", 0.4882, 0.8238, 0.4281], ["O", 0.9985, 0.1242, 0.3213], ["Mg", 0.3858, 0.6778, 0.379], ["Mg", 0.2492, 0.9859, 0.7895], ["O", 0.5895, 0.0516, 0.5886], ["O", 0.009, 0.6394, 0.3181], ["Mg", 0.0494, 0.6646, 0.4587], ["O", 0.8993, 0.4792, 0.4356], ["O", 0.7206, 0.5701, 0.6556], ["Mg", 0.0686, 0.9431, 0.7097], ["O", 0.7687, 0.3982, 0.2973], ["O", 0.3862, 0.6184, 0.235], ["O", 0.3207, 0.499, 0.4115], ["Mg", 0.6609, 0.8392, 0.4466], ["O", 0.1038, 0.3153, 0.6724], ["O", 0.0647, 0.4769, 0.2471], ["Mg", 0.3814, 0.3682, 0.4009], ["Mg", 0.7933, 0.1643, 0.7498], ["Mg", 0.5325, 0.2155, 0.4978], ["O", 0.0076, 0.6115, 0.5327], ["Mg", 0.6416, 0.984, 0.6505], ["O", 0.7644, 0.9651, 0.3861], ["O", 0.8839, 0.2981, 0.8098], ["O", 0.5306, 0.7265, 0.6309], ["Mg", 0.2214, 0.4837, 0.8115], ["Hf", 0.8956, 0.4507, 0.7705], ["O", 0.9997, 0.736, 0.6275], ["Mg", 0.1656, 0.5868, 0.5353], ["O", 0.7967, 0.9525, 0.6433], ["O", 0.1929, 0.4259, 0.5172], ["O", 0.5587, 0.2803, 0.6616], ["Hf", 0.3709, 0.9705, 0.3074], ["Hf", 0.3567, 0.3524, 0.535], ["O", 0.6722, 0.1963, 0.386], ["O", 0.7901, 0.1749, 0.6682], ["Mg", 0.9528, 0.8123, 0.8079], ["Mg", 0.5734, 0.7356, 0.5553], ["Mg", 0.2423, 0.2599, 0.6631], ["O", 0.1578, 0.864, 0.4485], ["Mg", 0.8187, 0.2776, 0.4365], ["O", 0.6669, 0.9811, 0.7814], ["Mg", 0.972, 0.2018, 0.8287], ["O", 0.1097, 0.0663, 0.6519], ["O", 0.9027, 0.6967, 0.2318], ["Mg", 0.9617, 0.1115, 0.3952], ["O", 0.932, 0.4919, 0.6913], ["Mg", 0.6826, 0.1967, 0.3084], ["O", 0.9362, 0.11, 0.7498], ["Mg", 0.5912, 0.9943, 0.386], ["Hf", 0.4983, 0.7932, 0.2708], ["Mg", 0.8568, 0.8444, 0.3911], ["Mg", 0.1116, 0.3475, 0.5969], ["O", 0.0015, 0.9113, 0.5454], ["Mg", 0.1512, 0.7168, 0.7817], ["O", 0.292, 0.6644, 0.6859], ["O", 0.4216, 0.6241, 0.7962], ["Mg", 0.6304, 0.041, 0.5143], ["Hf", 0.7128, 0.7418, 0.6552], ["Mg", 0.105, 0.9874, 0.4852], ["Mg", 0.1922, 0.9921, 0.3895], ["O", 0.82, 0.7561, 0.3241], ["Mg", 0.6385, 0.6281, 0.3582], ["Mg", 0.188, 0.1742, 0.3111], ["O", 0.574, 0.9826, 0.3109], ["Mg", 0.1163, 0.9295, 0.6056], ["O", 0.3683, 0.715, 0.548], ["Mg", 0.8331, 0.4414, 0.5176], ["O", 0.4063, 0.9037, 0.2349], ["Hf", 0.5121, 0.2934, 0.7395], ["Mg", 0.8857, 0.709, 0.5602], ["Mg", 0.4189, 0.4971, 0.287], ["O", 0.1046, 0.5261, 0.7663], ["O", 0.4742, 0.2752, 0.5605], ["O", 0.4482, 0.0102, 0.4976], ["O", 0.3228, 0.2594, 0.7271], ["O", 0.5117, 0.6758, 0.3273], ["O", 0.0519, 0.4339, 0.3522], ["O", 0.4889, 0.9313, 0.6982], ["Mg", 0.1503, 0.5982, 0.3088], ["Mg", 0.3379, 0.6116, 0.6181], ["O", 0.588, 0.52, 0.2438], ["Mg", 0.7432, 0.7191, 0.2532], ["O", 0.9481, 0.1814, 0.5668], ["O", 0.2171, 0.6056, 0.867], ["O", 0.7449, 0.7533, 0.578], ["Mg", 0.2912, 0.8494, 0.6755], ["O", 0.7248, 0.238, 0.5029], ["O", 0.3041, 0.9513, 0.6113], ["Mg", 0.001, 0.7933, 0.2995], ["Mg", 0.8565, 0.9575, 0.5673], ["O", 0.3252, 0.759, 0.3229], ["O", 0.7722, 0.7991, 0.8171], ["O", 0.621, 0.7445, 0.7259], ["Mg", 0.4865, 0.2091, 0.3825], ["O", 0.8719, 0.0662, 0.8806], ["Mg", 0.1222, 0.4453, 0.4217], ["Mg", 0.7158, 0.9206, 0.8475], ["Mg", 0.7532, 0.3274, 0.6708], ["Hf", 0.4501, 0.7513, 0.7333], ["O", 0.3897, 0.9984, 0.3841], ["O", 0.1823, 0.9547, 0.3094], ["O", 0.6914, 0.857, 0.2519], ["O", 0.8756, 0.8134, 0.7101], ["Mg", 0.9803, 0.5586, 0.6121], ["O", 0.5517, 0.8476, 0.8874], ["O", 0.2031, 0.1889, 0.5029], ["O", 0.7311, 0.5287, 0.5321], ["Mg", 0.6496, 0.4317, 0.6002], ["Mg", 0.3519, 0.5952, 0.4805], ["Mg", 0.2143, 0.4655, 0.2198], ["Mg", 0.6309, 0.5369, 0.4751], ["O", 0.5158, 0.439, 0.3418], ["O", 0.5949, 0.4617, 0.7753], ["Mg", 0.8998, 0.4772, 0.3591], ["Mg", 0.3973, 0.8993, 0.5614], ["Mg", 0.5914, 0.3765, 0.2892], ["O", 0.7104, 0.2946, 0.7447], ["Mg", 0.3354, 0.8672, 0.4462], ["Mg", 0.1126, 0.488, 0.691], ["O", 0.6933, 0.9127, 0.5153], ["Mg", 0.9012, 0.6579, 0.6955], ["H", 0.9377, 0.727, 0.1975], ["H", 0.5765, 0.5056, 0.2069], ["H", 0.8174, 0.1807, 0.2348], ["H", 0.3514, 0.8708, 0.2042], ["H", 0.1565, 0.8113, 0.8727], ["H", 0.5562, 0.8845, 0.9209], ["H", 0.9248, 0.0444, 0.9031], ["H", 0.1774, 0.5698, 0.8999]]}, "structure_after_r2scan": {"lattice_angstrom": [[11.424, 0.0, 0.0], [-5.712, 9.894, 0.0], [0.0, 0.0, 25.927]], "sites_fractional": [["W", 0.203, 0.6097, 0.0525], ["Se", 0.8705, 0.2755, 0.9873], ["Se", 0.8696, 0.2756, 0.1168], ["W", 0.3705, 0.9425, 0.0526], ["Se", 0.0371, 0.6093, 0.9877], ["Se", 0.036, 0.6096, 0.1168], ["W", 0.2042, 0.1102, 0.0526], ["Se", 0.8708, 0.7773, 0.9874], ["Se", 0.8691, 0.7767, 0.1149], ["W", 0.3717, 0.4426, 0.0521], ["Se", 0.0385, 0.1104, 0.9878], ["Se", 0.0371, 0.1094, 0.1172], ["W", 0.5374, 0.7765, 0.0524], ["Se", 0.2034, 0.4425, 0.988], ["Se", 0.2037, 0.4417, 0.1157], ["W", 0.5372, 0.2761, 0.0521], ["Se", 0.2045, 0.9435, 0.988], ["Se", 0.2034, 0.9424, 0.1169], ["W", 0.7031, 0.6087, 0.0513], ["Se", 0.3704, 0.276, 0.9876], ["Se", 0.3716, 0.2765, 0.117], ["W", 0.8709, 0.9448, 0.0521], ["Se", 0.5365, 0.61, 0.9872], ["Se", 0.5383, 0.6098, 0.1163], ["W", 0.7039, 0.1092, 0.0521], ["Se", 0.3693, 0.775, 0.9884], ["Se", 0.3704, 0.7757, 0.1167], ["W", 0.8703, 0.4423, 0.0521], ["Se", 0.5368, 0.1088, 0.9878], ["Se", 0.5375, 0.1096, 0.1168], ["W", 0.0373, 0.7762, 0.0519], ["Se", 0.7038, 0.442, 0.9872], ["Se", 0.7039, 0.443, 0.1164], ["W", 0.0358, 0.2747, 0.0523], ["Se", 0.7041, 0.9424, 0.9881], ["Se", 0.7039, 0.9435, 0.1171], ["Mg", 0.0281, 0.3148, 0.2959], ["O", 0.4781, 0.5603, 0.5128], ["O", 0.5057, 0.346, 0.4476], ["O", 0.8291, 0.19, 0.271], ["O", 0.3551, 0.8368, 0.7907], ["Mg", 0.0487, 0.2439, 0.5047], ["O", 0.6952, 0.7031, 0.4282], ["O", 0.7991, 0.4, 0.5986], ["Mg", 0.9193, 0.5346, 0.2554], ["O", 0.2992, 0.3935, 0.6052], ["O", 0.973, 0.2619, 0.4407], ["O", 0.4307, 0.1377, 0.7854], ["Mg", 0.7886, 0.225, 0.5906], ["Mg", 0.3877, 0.7582, 0.8513], ["O", 0.228, 0.3541, 0.2725], ["O", 0.0792, 0.0154, 0.7836], ["Mg", 0.7885, 0.9263, 0.7534], ["O", 0.1319, 0.8486, 0.8409], ["O", 0.0191, 0.9951, 0.4169], ["O", 0.2913, 0.1945, 0.3724], ["Mg", 0.6002, 0.6465, 0.7911], ["Mg", 0.1415, 0.2049, 0.7687], ["O", 0.2042, 0.6478, 0.4549], ["O", 0.1706, 0.8723, 0.7292], ["Mg", 0.9392, 0.1419, 0.6743], ["O", 0.4916, 0.1812, 0.2985], ["O", 0.1527, 0.3141, 0.8255], ["Mg", 0.4627, 0.1491, 0.614], ["O", 0.9269, 0.6535, 0.7828], ["O", 0.1262, 0.5351, 0.6104], ["Mg", 0.7951, 0.0107, 0.3043], ["Mg", 0.502, 0.0226, 0.7719], ["O", 0.4838, 0.8303, 0.4275], ["O", 0.9965, 0.1326, 0.3214], ["Mg", 0.3853, 0.6855, 0.3781], ["Mg", 0.2411, 0.0049, 0.7912], ["O", 0.5835, 0.0642, 0.5905], ["O", 0.0063, 0.6464, 0.3183], ["Mg", 0.0455, 0.6736, 0.46], ["O", 0.8935, 0.4892, 0.4358], ["O", 0.714, 0.5802, 0.6589], ["Mg", 0.0593, 0.9559, 0.7112], ["O", 0.7658, 0.4048, 0.2965], ["O", 0.391, 0.6265, 0.231], ["O", 0.3192, 0.5075, 0.4116], ["Mg", 0.6565, 0.8483, 0.4481], ["O", 0.0993, 0.3274, 0.676], ["O", 0.0649, 0.488, 0.2456], ["Mg", 0.3787, 0.375, 0.4009], ["Mg", 0.7837, 0.1815, 0.7528], ["Mg", 0.5266, 0.2255, 0.4987], ["O", 0.0029, 0.6213, 0.534], ["Mg", 0.6366, 0.0038, 0.654], ["O", 0.7611, 0.9727, 0.3862], ["O", 0.8738, 0.3144, 0.8148], ["O", 0.5194, 0.7199, 0.6326], ["Mg", 0.2174, 0.498, 0.8165], ["Hf", 0.8908, 0.4666, 0.7735], ["O", 0.9942, 0.7489, 0.6294], ["Mg", 0.1603, 0.5954, 0.5367], ["O", 0.786, 0.9632, 0.6489], ["O", 0.1885, 0.4348, 0.5185], ["O", 0.5494, 0.2917, 0.6642], ["Hf", 0.3683, 0.9767, 0.3066], ["Hf", 0.347, 0.3632, 0.5363], ["O", 0.6706, 0.2037, 0.3852], ["O", 0.7837, 0.192, 0.6708], ["Mg", 0.9383, 0.8259, 0.8055], ["Mg", 0.5679, 0.7428, 0.5576], ["Mg", 0.2353, 0.2684, 0.6648], ["O", 0.1552, 0.8732, 0.4489], ["Mg", 0.8129, 0.2874, 0.4379], ["O", 0.6578, 0.9987, 0.7836], ["Mg", 0.9635, 0.2176, 0.8303], ["O", 0.0984, 0.0766, 0.6532], ["O", 0.9026, 0.7044, 0.2319], ["Mg", 0.9587, 0.1208, 0.3957], ["O", 0.9291, 0.5063, 0.6942], ["Mg", 0.6804, 0.2036, 0.3077], ["O", 0.9265, 0.1271, 0.7532], ["Mg", 0.5876, 0.0012, 0.3853], ["Hf", 0.4978, 0.8003, 0.2693], ["Mg", 0.8523, 0.852, 0.3919], ["Mg", 0.1043, 0.3572, 0.6], ["O", 0.996, 0.9236, 0.5462], ["Mg", 0.1448, 0.7347, 0.7822], ["O", 0.2836, 0.6764, 0.6884], ["O", 0.4168, 0.642, 0.8015], ["Mg", 0.6267, 0.0521, 0.5164], ["Hf", 0.7028, 0.7505, 0.6584], ["Mg", 0.1001, 0.9971, 0.4855], ["Mg", 0.1902, 0.0002, 0.3896], ["O", 0.8165, 0.7611, 0.3251], ["Mg", 0.6343, 0.6335, 0.3591], ["Mg", 0.1855, 0.1795, 0.311], ["O", 0.5723, 0.9887, 0.3094], ["Mg", 0.1098, 0.9425, 0.6066], ["O", 0.3627, 0.7261, 0.5498], ["Mg", 0.8271, 0.454, 0.5194], ["O", 0.4005, 0.9067, 0.2322], ["Hf", 0.5057, 0.3085, 0.7424], ["Mg", 0.8801, 0.7224, 0.5617], ["Mg", 0.4185, 0.5041, 0.2865], ["O", 0.1004, 0.5421, 0.7714], ["O", 0.4684, 0.2877, 0.5608], ["O", 0.445, 0.02, 0.4978], ["O", 0.3145, 0.2687, 0.7294], ["O", 0.5105, 0.683, 0.3258], ["O", 0.0489, 0.4407, 0.3521], ["O", 0.4796, 0.9417, 0.7], ["Mg", 0.147, 0.6053, 0.3095], ["Mg", 0.3292, 0.6215, 0.6201], ["O", 0.5871, 0.5267, 0.2426], ["Mg", 0.7399, 0.7235, 0.2549], ["O", 0.9405, 0.1924, 0.5697], ["O", 0.225, 0.6107, 0.8777], ["O", 0.7424, 0.7683, 0.582], ["Mg", 0.2833, 0.8633, 0.6766], ["O", 0.7205, 0.2498, 0.5047], ["O", 0.298, 0.9649, 0.6122], ["Mg", 0.9988, 0.8009, 0.3005], ["Mg", 0.8514, 0.97, 0.5711], ["O", 0.3238, 0.7647, 0.321], ["O", 0.7612, 0.8166, 0.8208], ["O", 0.6116, 0.7597, 0.7288], ["Mg", 0.4855, 0.2168, 0.3825], ["O", 0.8681, 0.0798, 0.8835], ["Mg", 0.1198, 0.4535, 0.4222], ["Mg", 0.7054, 0.9401, 0.8492], ["Mg", 0.7468, 0.3447, 0.6733], ["Hf", 0.4395, 0.7628, 0.7365], ["O", 0.3875, 0.0038, 0.3828], ["O", 0.1805, 0.9623, 0.3082], ["O", 0.6918, 0.8642, 0.2509], ["O", 0.8672, 0.823, 0.7163], ["Mg", 0.9759, 0.5713, 0.6137], ["O", 0.5416, 0.8885, 0.8903], ["O", 0.1975, 0.1989, 0.5027], ["O", 0.7268, 0.5436, 0.5334], ["Mg", 0.6425, 0.446, 0.6016], ["Mg", 0.3485, 0.6073, 0.481], ["Mg", 0.2154, 0.4761, 0.2204], ["Mg", 0.6244, 0.5444, 0.4761], ["O", 0.5134, 0.4456, 0.3408], ["O", 0.5837, 0.4757, 0.779], ["Mg", 0.8958, 0.4844, 0.3596], ["Mg", 0.3914, 0.9111, 0.5625], ["Mg", 0.5875, 0.3813, 0.2879], ["O", 0.7049, 0.3138, 0.7472], ["Mg", 0.3324, 0.8749, 0.4468], ["Mg", 0.1064, 0.4995, 0.6944], ["O", 0.6874, 0.9219, 0.5169], ["Mg", 0.8945, 0.67, 0.6971], ["H", 0.9348, 0.7387, 0.1978], ["H", 0.5655, 0.5186, 0.2064], ["H", 0.8155, 0.1884, 0.2343], ["H", 0.3282, 0.8537, 0.2085], ["H", 0.153, 0.843, 0.8763], ["H", 0.5414, 0.969, 0.9011], ["H", 0.9252, 0.0427, 0.8918], ["H", 0.1431, 0.5983, 0.8927]]}, "definitions": "The barrier for holes is the channel's valence edge less the insulator's, and that for electrons is the insulator's conduction edge less the channel's. By our own rule, the glass's valence edge passes over one filled level for every 20 anions, which in oxides usually puts it 0.2 to 0.7 eV under the highest, and with nitrogen can put it further. Its conduction edge passes over up to as many empty levels that are spread over fewer than ten atoms.", "run_times": ["r²SCAN and HSE06 on the channel in our DFT code, 2 runs (3 to 12 atoms): 24 to 45 s each on 16 vCPUs (AMD EPYC, Intel Xeon).", "melt, quench and vibrations of the glass with PET-MAD, 6 runs (126 atoms): 3,063 to 3,180 s each on 4 vCPUs (AMD EPYC).", "r²SCAN relaxation of the glass in our DFT code, 6 runs (126 atoms): 109 to 370 s each on 16 vCPUs (AMD EPYC, Intel Xeon).", "levels of the glass in our DFT code, once with HSE06 and twice with dielectric-dependent PBE0, 6 runs (126 atoms): 371 to 721 s each on 16 vCPUs (AMD EPYC).", "melt and quench of the film with PET-MAD, 16 runs (161 atoms): 1,849 to 4,138 s each on 4 vCPUs (AMD EPYC, Intel Xeon).", "relaxation of the sheet on the film with PET-MAD and D3, 16 runs (197 atoms): 452 to 980 s each on 4 vCPUs (AMD EPYC).", "r²SCAN+rVV10 relaxation of the stack in our DFT code, 16 runs (197 atoms): 108 to 332 s each on 16 vCPUs (AMD EPYC, Intel Xeon)."]}